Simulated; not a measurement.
{"formula": "Sr2YNbO6", "space_group": "C2/m", "property": "relaxed structure and formation energy", "method": {"name": "r²SCAN", "program": "dft", "known_error": "On oxides and halides in our tests, it missed measured formation enthalpies by 0.07 eV per atom and volumes by 1% on average. Its competing phases and elements may have used any of our builds. Put on one zero, their energies agreed within 0.13 meV per atom in nine of ten, but about one magnetic run in fifty ended in another state."}, "notes": ["A learned potential took the relaxation's first steps, and DFT finished it. No distortion of lower symmetry was looked for, except any that an order of spins or orbitals brings, so the crystal may be unstable against one.", "The hull is built from a list of measured and predicted phases of these elements, in the same method. Most of those were relaxed by a learned potential and then loosely by DFT, which in a few left the potential's cell as it was.", "In our tests the cohesive energies of 22 transition metals missed by 0.4 eV per atom on average, and a compound carries its elements' errors in proportion.", "A label such as O1 counts that element's sites, in the structure's order.", "The formation energy is relative to fcc Sr (ferromagnetic in r²SCAN, unlike the real metal; the moments lower that metal by about 8 meV per Sr atom), hcp Y (ferromagnetic in r²SCAN, unlike the real metal; the moments lower that metal by about 40 meV per Y atom), bcc Nb and O₂ molecules.", "In a wide-gap oxide of Ti, V, Nb, Ta, Mo or W, the gap in r²SCAN is typically 0 to 15% below the measured edge of absorption, by our tests."], "caution": "Some of these results are doubtful; see the notes after them.", "values": {"formation_energy_eV_per_atom": -3.38, "energy_above_hull_meV_per_atom": 8, "cohesive_energy_eV_per_atom": 6.5, "band_gap_eV": 3.81, "gap_is_direct": false, "least_direct_gap_eV": 3.85, "density_g_per_cm3": 5.32, "volume_Å3_per_atom": 14.14, "magnetic_order": "none", "dimensions_of_bonding": 3, "is_polar": false, "nearest_neighbours_Å": {"Nb–O": 2.0, "Y–O": 2.23, "Sr–O": 2.5}, "neighbours": {"Sr": "12 O (5 at 2.50 to 2.62 and 7 at 2.99 to 3.39 Å) [distorted SrO₁₂ cuboctahedron]", "Y": "6 O (4 at 2.23 and 2 at 2.25 Å) [YO₆ octahedron, angles 87 to 93°]", "Nb": "6 O at 2.00 Å [NbO₆ octahedron]", "O1": "1 Nb at 2.00 Å, 1 Y at 2.25 Å and 3 Sr (1 at 2.50 and 2 at 2.99 Å)", "O2": "1 Nb at 2.00 Å, 1 Y at 2.23 Å and 4 Sr (2 at 2.59 to 2.62 and 2 at 3.22 to 3.30 Å)"}, "shortest_distances_of_other_pairs_Å": {"Sr–Nb": 3.51, "Sr–Y": 3.54}, "lowest_mixture_of_other_formulas": [{"formula": "Sr4Nb2O9", "space_group": "P6_3/m", "share_of_atoms": 0.75, "formation_energy_eV_per_atom": -3.182, "structure_is_from": "the Materials Project"}, {"formula": "Y2O3", "space_group": "Ia-3", "share_of_atoms": 0.25, "formation_energy_eV_per_atom": -3.871, "structure_is_from": "the Materials Project"}], "energy_above_that_mixture_meV_per_atom": -26}, "measured": ["Measured on Sr2YNbO6 (P21/c): band gap 3.9 eV (powder, diffuse reflectance).", "Measured on Sr2YNbO6 (P21/c): volume 14.05 Å³/atom (293 K, diffraction)."], "structure": {"cell": {"a": 10.048, "b": 5.847, "c": 5.879, "beta": 125.05}, "sites": [["Sr", "4i", 0.2481, 0, 0.7348], ["Y", "2a", 0, 0, 0], ["Nb", "2d", 0, 0.5, 0.5], ["O", "4i", 0.2665, 0, 0.1773], ["O", "8j", 0.0499, 0.2616, 0.3163]], "relaxed_in": "r²SCAN", "before_relaxation": {"source": "a calculated one from the Alexandria database", "space_group": "C2/m", "cell": {"a": 10.152, "b": 5.921, "c": 5.932, "beta": 124.94}, "sites": [["Sr", "4i", 0.2482, 0, 0.7328], ["Y", "2a", 0, 0, 0], ["Nb", "2d", 0, 0.5, 0.5], ["O", "4i", 0.266, 0, 0.1737], ["O", "8j", 0.0518, 0.2609, 0.3172]]}}, "notes_on_the_results": {"notes": ["Through its 12 O, Sr shares faces with 6 Sr, 4 Y and 4 Nb, and corners with 12 Sr. Through its 6 O, Y shares faces with 8 Sr, and corners with 6 Nb. Through its 6 O, Nb shares faces with 8 Sr, and corners with 6 Y.", "The crystal lies 8 meV per atom above another structure of this formula, a measured one (COD 2100265) in space group P2_1/c. That structure has a formation energy of −3.388 eV per atom and 14.1 Å³ per atom, and is listed with 20 atoms in its primitive cell. On its own mesh of k-points, that structure's gap is 3.9 eV in r²SCAN.", "No moments survive from a start with parallel spins.", "The band gap is indirect, from the zone-boundary point k = (1, 0, 0) to Γ. The least direct gap lies at the zone-boundary point k = (1, 0, 0). Here k is in the reciprocal axes of the conventional cell."]}, "run_times": {"relaxation_and_ground_state": ["The learned potential PET-MAD, first guess at the structure, which DFT may not use (10 atoms): 15 s on 4 vCPUs (Intel Xeon).", "r²SCAN single point, 2 runs (10 atoms): 10 s (4×4×4 k-mesh, spin-polarised) and 19 s (300 k-points) on 4 vCPUs (AMD EPYC).", "r²SCAN relaxation (10 atoms, 4×4×4 k-mesh, 5 steps): 15 s on 4 vCPUs (AMD EPYC).", "r²SCAN single point with band energies, 2 runs (10 atoms, 4×4×4 k-mesh): 10 s (bands at 39 k-points) and 17 s (bands at 134 k-points) on 4 vCPUs (AMD EPYC).", "Together these used 5.7 vCPU-minutes."]}}